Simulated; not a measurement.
{"formula": "Bi3In5S12", "space_group": "C2/m", "property": "point defect", "of": {"defect": "Sn on In's site", "site": ["In", "4i", 0.4022, 0, 0.0058]}, "method": {"name": "DD-RSH-CAM supercell at one k-point, with the atoms held where r²SCAN left them after a search in PBEsol, and corrected for its size", "program": "VASP 6.6.1, with our DFT code for the band gap and the permittivities, and pydefect 0.10.1 for the correction", "known_error": "Seventeen donors' levels were 0.19 eV from measured ones on average, but the six deeper than 0.1 eV were 0.4 off and the worst 1.7."}, "notes": ["VASP then ran DD-RSH-CAM on four of the defect's structures and on the perfect cell, with the atoms held. Those are the states that were stable in r²SCAN or might become so, and the hybrid hasn't tested any other charge. The valence-band top is the perfect cell's highest level, moved by r²SCAN's step from its k-point to the true top, and the gap of 2.2 eV is DD-RSH-CAM's by our DFT code. These values leave out spin–orbit coupling, which narrows the ground state's gap by 0.12 eV. DD-RSH-CAM's share of exact exchange falls from 100% at short range to 11% at long range, which is the inverse of the crystal's electronic permittivity, and is half way between at 0.4 Å.", "Only the nearest neighbours are listed, so longer bonds may be left out.", "The remaining notes are on the crystal's structure and ground state.", "With spin–orbit coupling a gap in r²SCAN is usually too narrow, so it needn't be nearer the real one than the gap without."], "caution": "Some of these results are doubtful; see the notes after them.", "values": {"host_band_gap_eV": 2.24, "stable_charges": [1, -1], "transition_levels": [{"charges": "+1/-1", "above_valence_band_eV": 1.71, "below_conduction_band_eV": 0.53}]}, "structure": {"cell": {"a": 33.42, "b": 3.893, "c": 14.465, "beta": 90.37}, "sites": [["Bi", "4i", 0.1344, 0, 0.4855], ["Bi", "4i", 0.3228, 0, 0.7698], ["Bi", "4i", 0.447, 0, 0.2903], ["In", "2a", 0, 0, 0], ["In", "2c", 0, 0, 0.5], ["In", "4i", 0.0699, 0, 0.22], ["In", "4i", 0.2179, 0, 0.9161], ["In", "4i", 0.3264, 0, 0.2799], ["In", "4i", 0.4022, 0, 0.0058], ["S", "4i", 0.0057, 0, 0.3186], ["S", "4i", 0.0621, 0, 0.9013], ["S", "4i", 0.1144, 0, 0.6816], ["S", "4i", 0.1251, 0, 0.1028], ["S", "4i", 0.1931, 0, 0.3483], ["S", "4i", 0.2217, 0, 0.7372], ["S", "4i", 0.2277, 0, 0.0902], ["S", "4i", 0.3185, 0, 0.459], ["S", "4i", 0.3376, 0, 0.1016], ["S", "4i", 0.397, 0, 0.6897], ["S", "4i", 0.4473, 0, 0.473], ["S", "4i", 0.4661, 0, 0.8947]], "relaxed_in": "r²SCAN", "starting_structure": "a calculated one from the Materials Project"}, "ground_state": {"method": "r²SCAN", "program": "our DFT code", "energy_above_hull_meV_per_atom": 10, "magnetic_order": "none"}, "notes_on_the_results": {"notes": ["Charges from +1 to −1 were calculated, in a supercell of 120 atoms whose images lie 11.7 Å apart. There, at one mean-value k-point, away from Γ, VASP relaxed 13 defect structures with PBEsol, and then, with r²SCAN, the best at each charge that the defect held. A relaxation stops, often at its first step in the second functional, once it is predicted to gain under 4 meV more in the first or 8 meV in the second, and that gain is counted. One that runs out of steps may have up to 50 meV left. The size correction (after Kumagai and Oba) uses a static permittivity of 28 to 63 by axis. Of three sites it is on the one that is lowest at a charge of +1, by 0.12 and 0.22 eV in PBEsol. Its other charges were started only there, and on another site its levels may differ. Of the ten sites that In has, only three were calculated.", "As the Fermi level rises through the gap, the defect's charge goes from +1 to −1. (+1/−1) lies 1.71 eV above the valence-band top and 0.53 eV below the conduction-band bottom. It takes more than one electron at once (negative U), and there the charge 0 lies 0.15 eV higher.", "Counting from the valence-band top, the study from r²SCAN's energies, in HSE06's gap of 2.1 eV, has (+1/0) at 1.59 eV; (0/−1) at 1.61 eV. That puts (+1/0) 0.50 eV and (0/−1) 0.48 eV below HSE06's conduction-band bottom. That study's energy at a charge of 0 isn't plain r²SCAN's, whose self-interaction tends to spread a carrier. The trapped electron's energy is taken from its orbital, as calculated in the same structure without that carrier. Not all of that study's levels are settled.", "At a charge of +1, it has 6 S at 2.53 to 2.63 Å, where In had 6 S at 2.57 to 2.68 Å. At a charge of −1, it has 6 S at 2.66 to 3.02 Å, where In had 6 S at 2.57 to 2.68 Å.", "With self-interaction taken out, the study in r²SCAN traps an electron 0.50 eV from the conduction-band bottom, at a charge of 0. Methods can differ by half an eV or more on such a carrier, even on one structure.", "The remaining notes are on the crystal's structure and ground state.", "The crystal's relaxation began in space group P1 with 40 atoms in the primitive cell, and ended within 0.03 Å of the higher symmetry of space group C2/m.", "The ground state's band edges weren't searched for again with spin–orbit coupling, so its gap with that may be too wide.", "Spin–orbit coupling narrows the gap in r²SCAN little, if at all. In our tests on such compounds of Pb, Bi or Po, that gap was typically 20 to 30% narrower than HSE06's, which may itself be too wide."]}, "run_times": {"this_property": ["Our DFT code, r²SCAN DFPT permittivity and Born charges with their ground state (40 atoms, 20 k-points, further k-points of its own for the field's response): 2.4 min on 16 vCPUs (AMD EPYC).", "Our DFT code, RPA@r²SCAN dielectric matrix at one q-point with its ground state (40 atoms, 2 k-points, 3,925 empty bands, 100 eV screening cutoff): 9.8 min on 16 vCPUs (Intel Xeon).", "Our DFT code, DD-RSH-CAM single point (40 atoms, 6 k-points): 4.7 min on 32 vCPUs (AMD EPYC).", "Our DFT code, DD-RSH-CAM's screened stand-in single point with band energies (40 atoms, 6 k-points, bands at 4 k-points): 10 min on 32 vCPUs (Intel Xeon).", "Our DFT code, r²SCAN single point, 2 runs (40 atoms): 12 s (10 k-points) and 76 s (48 k-points) on 16 vCPUs (Intel Xeon).", "Our DFT code, HSE06 single point with band energies (40 atoms, 6 k-points, bands at 4 k-points): 5.5 min on 32 vCPUs (Intel Xeon).", "Our DFT code, r²SCAN single point with band energies (40 atoms, 20 k-points, bands at 4 k-points): 17 s on 16 vCPUs (AMD EPYC).", "Our DFT code, r²SCAN DFPT Γ-point phonons, permittivity and Born charges with their ground state (40 atoms, 20 k-points, further k-points of its own for the field's response): 21 min on 16 vCPUs (Intel Xeon).", "Our DFT code, r²SCAN DFPT Γ-point phonons with their ground state (40 atoms, 64 k-points): 74 min on 16 vCPUs (Intel Xeon).", "pydefect, finite-size charge corrections, 20 runs: 2 to 11 s each on 4 vCPUs, summing to 80 s.", "Its runs, timed or not, include those on the perfect crystal, and the semilocal search for the defect's structures."]}}